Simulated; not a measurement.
{"formula": "Tl2Pb3HgCl8", "space_group": "R3m", "property": "relaxed structure and formation energy", "method": {"name": "r²SCAN+rVV10", "program": "dft"}, "notes": ["A learned potential took the relaxation's first steps, and DFT finished it. No distortion of lower symmetry was looked for, except any that an order of spins or orbitals brings, so the crystal may be unstable against one.", "The values with spin–orbit coupling rest on a further run, with no atom moved. All the others leave it out. In our tests on four compounds of Pb, formation energies lay 0.12 eV per atom below measured enthalpies on average without the coupling, and 0.03 below with it.", "The hull is built from a list of measured and predicted phases of these elements, in the same method. Most of those were relaxed by a learned potential and then loosely by DFT, which in a few left the potential's cell as it was.", "Without spin–orbit coupling, which lowers free atoms of Tl, Pb, Bi and Po, the cohesive energy is too high.", "A label such as Tl1 counts that element's sites, in the structure's order.", "The formation energy is relative to hcp Tl, fcc Pb, solid Hg and Cl₂ molecules.", "Our list of phases has no other structure of this formula, so none was compared.", "Without spin–orbit coupling, the gap in r²SCAN+rVV10 of a halide of Tl or Pb is typically about 10% too narrow.", "With spin–orbit coupling a gap in r²SCAN+rVV10 is usually too narrow, so it needn't be nearer the real one than the gap without."], "structure": {"cell": {"a": 8.423, "c": 24.827}, "sites": [["Tl", "3a", 0, 0, 0], ["Tl", "3a", 0, 0, 0.3686], ["Pb", "9b", 0.1665, 0.8335, 0.8359], ["Hg", "3a", 0, 0, 0.646], ["Cl", "3a", 0, 0, 0.237], ["Cl", "3a", 0, 0, 0.7756], ["Cl", "9b", 0.1558, 0.8442, 0.096], ["Cl", "9b", 0.1817, 0.8183, 0.5662]], "relaxed_in": "r²SCAN+rVV10", "before_relaxation": {"source": "a calculated one from the Alexandria database", "space_group": "R3m", "cell": {"a": 8.744, "c": 24.742}, "sites": [["Tl", "3a", 0, 0, 0], ["Tl", "3a", 0, 0, 0.3736], ["Pb", "9b", 0.1651, 0.8349, 0.835], ["Hg", "3a", 0, 0, 0.6416], ["Cl", "3a", 0, 0, 0.2336], ["Cl", "3a", 0, 0, 0.7752], ["Cl", "9b", 0.1539, 0.8461, 0.0966], ["Cl", "9b", 0.1863, 0.8137, 0.5648]]}}, "values": {"formation_energy_eV_per_atom": -1.143, "energy_above_hull_meV_per_atom": 158, "cohesive_energy_eV_per_atom": 2.95, "band_gap_eV": 2.58, "gap_is_direct": false, "least_direct_gap_eV": 2.7, "density_g_per_cm3": 4.95, "volume_Å3_per_atom": 36.32, "magnetic_order": "none", "formation_energy_with_spin_orbit_eV_per_atom": -1.044, "band_gap_with_spin_orbit_eV": 2.06, "least_direct_gap_with_spin_orbit_eV": 2.17, "dimensions_of_bonding": 3, "is_polar": true, "nearest_neighbours_Å": {"Pb–Cl": 2.81, "Tl–Cl": 3.0, "Hg–Cl": 3.22}, "neighbours": {"Tl1": "6 Cl (3 at 3.29 and 3 at 3.33 Å)", "Tl2": "4 Cl (3 at 3.00 and 1 at 3.27 Å) [TlCl₄, with angles of 97 and 120°]", "Pb": "6 Cl at 2.81 to 2.98 Å [PbCl₆ octahedron, angles 83 to 96°]", "Hg": "4 Cl (1 at 3.22 and 3 at 3.31 Å) [HgCl₄, with angles of 88 and 127°]", "Cl1": "3 Pb at 2.96 Å and 1 Tl at 3.27 Å", "Cl2": "3 Pb at 2.85 Å and 1 Hg at 3.22 Å", "Cl3": "2 Pb at 2.98 Å and 2 Tl at 3.00 and 3.29 Å", "Cl4": "2 Pb at 2.81 Å (97° apart), 1 Hg at 3.31 Å and 1 Tl at 3.33 Å"}, "lowest_mixture_of_other_formulas": [{"formula": "TlPb2Cl5", "space_group": "P2_1/c", "share_of_atoms": 0.857, "formation_energy_eV_per_atom": -1.416, "structure_is_from": "the Materials Project"}, {"formula": "TlCl", "space_group": "Pm-3m", "share_of_atoms": 0.071, "formation_energy_eV_per_atom": -1.214, "structure_is_from": "the Materials Project"}, {"formula": "Hg", "share_of_atoms": 0.071}], "energy_above_that_mixture_meV_per_atom": 158}, "notes_on_the_results": {"notes": ["Through its 6 Cl, Tl1 shares edges with 6 Pb, and corners with 3 Tl (Tl–Cl–Tl 103°) and 3 Hg. Through its 4 Cl, Tl2 shares corners with 3 Tl (Tl–Cl–Tl 103°) and 9 Pb. Through its 6 Cl, Pb shares edges with 2 Tl and 4 Pb, and corners with 3 Tl and 3 Hg. Through its 4 Cl, Hg shares corners with 3 Tl and 9 Pb.", "No moments survive from a start with parallel spins.", "The band gap is indirect, from the zone-boundary point k = (0, 0, 1.5) to Γ. The least direct gap lies at Γ. Here k is in the reciprocal axes of the conventional cell."], "on_the_method": {"known_error": "On compounds with a large volume per atom in our tests, it missed measured formation enthalpies by 0.06 eV per atom and volumes by 1.7% on average. Its competing phases and elements may have used any of our builds. Put on one zero, their energies agreed within 0.13 meV per atom in nine of ten, but about one magnetic run in fifty ended in another state."}}, "run_times": {"relaxation_and_ground_state": ["The learned potential PET-MAD, first guess at the structure, which DFT may not use (14 atoms): 14 s on 4 vCPUs (Intel Xeon).", "r²SCAN+rVV10 single point, 2 runs (14 atoms): 10 s (16 k-points) and 34 s (25 k-points, spin-polarised) on 4 vCPUs (Intel Xeon).", "r²SCAN+rVV10 relaxation, 2 runs (14 atoms): 5 s (108 k-points, 2 steps) and 16 s (25 k-points, 8 steps) on 16 vCPUs.", "r²SCAN+rVV10 single point with band energies, 2 runs (14 atoms, 25 k-points): 10 s (bands at 17 k-points) and 15 s (bands at 29 k-points) on 16 vCPUs (Intel Xeon).", "r²SCAN+rVV10+SOC single point with band energies, 2 runs (14 atoms, 16 k-points): 27 s (with a search for the band edges over many further k-points) and 33 s (bands at 9 k-points) on 16 vCPUs (Intel Xeon).", "Together these used 32 vCPU-minutes."]}}